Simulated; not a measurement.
{"formula": "Hg2NBr", "space_group": "P6_3/mmc", "property": "electric field gradients and quadrupole couplings", "method": {"name": "r²SCAN+rVV10", "program": "dft", "known_error": "These runs use's own PAW data, which differ from the ground state's."}, "notes": ["The gradients are for atoms at rest. Vzz is the tensor's principal value of largest size. A coupling is the size of eQVzz/h, for the isotope's tabulated quadrupole moment Q (Stone, IAEA, INDC(NDS)-0833, 2021). A site's number counts its element's sites in the structure's order.", "Spin–orbit coupling is left out, which can move the gradients at and beside Hg. In our tests it moved some heavy elements' by next to nothing, and Bi's in Bi₂Se₃ by over half.", "The remaining notes are on the crystal's structure and ground state.", "The gap in r²SCAN+rVV10 is typically 20 to 30% too narrow, by our tests."], "structure": {"cell": {"a": 6.634, "c": 11.256}, "sites": [["Hg", "2c", "1/3", "2/3", 0.25], ["Hg", "6g", 0.5, 0, 0], ["N", "4f", "1/3", "2/3", 0.0692], ["Br", "2a", 0, 0, 0], ["Br", "2d", "1/3", "2/3", 0.75]], "relaxed_in": "r²SCAN+rVV10", "starting_structure": "a measured one from the Crystallography Open Database"}, "values": {"sites": {"Hg1": {"Vzz_1e21_V_per_m2": -82.0, "asymmetry": 0.0, "Vzz_axis": "along c (towards a neighbouring N)", "isotope": "201Hg", "quadrupole_coupling_size_MHz": 767, "highest_NQR_line_MHz": 384}, "Hg2": {"Vzz_1e21_V_per_m2": -70.8, "asymmetry": 0.1, "Vzz_axis": "towards a neighbouring N", "isotope": "201Hg", "quadrupole_coupling_size_MHz": 663, "highest_NQR_line_MHz": 332}, "N": {"Vzz_1e21_V_per_m2": 0.67, "asymmetry": 0.0, "isotope": "14N", "quadrupole_coupling_size_MHz": 0.329, "highest_NQR_line_MHz": 0.247}, "Br1": {"Vzz_1e21_V_per_m2": -12.8, "asymmetry": 0.0, "isotope": "79Br", "quadrupole_coupling_size_MHz": 95.8, "highest_NQR_line_MHz": 47.9}, "Br2": {"Vzz_1e21_V_per_m2": 4.93, "asymmetry": 0.0, "isotope": "79Br", "quadrupole_coupling_size_MHz": 36.8, "highest_NQR_line_MHz": 18.4}}}, "ground_state": {"method": "r²SCAN+rVV10", "program": "dft", "energy_above_hull_meV_per_atom": 391, "magnetic_order": "none"}, "notes_on_the_results": {"notes": ["We haven't compared a gradient at Hg1 and Hg2 with measurement, so the known error doesn't cover it."]}, "run_times": {"this_property": ["r²SCAN+rVV10 single point with electric field gradients (16 atoms, 144 k-points): 19 s on 4 vCPUs (Intel Xeon)."]}}